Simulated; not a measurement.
{"formula": "Ca2Ir3Al", "space_group": "R-3m", "property": "orbital make-up of the electronic states", "method": {"name": "r²SCAN, with Löwdin's projections of the states", "program": "our DFT code", "known_error": "In our tests on 61 crystals, our DFT code and VASP agreed within 0.05 eV on a centre and 1 point on a share nine times in ten, but another choice of orbitals often changes a share by 10 to 60% of itself, and typically moves a centre by 0.1 eV, or by 0.3 for an early metal's d and 0.7 for a metal's p."}, "notes": ["Our DFT code projects the states on free atoms' orbitals, made orthogonal by Löwdin's method, and our own script averages over energy, so counts and shares are approximate.", "A shell's centre is the mean energy of the middle 80% of its filled states, over all its element's atoms, and its marks are the means around their 10% and 90% points. Its count includes its share of the bonds, so a formally empty shell has one too.", "Energies are from the Fermi level, and states are counted down to −12 eV, or −17 for Al 3p. A shell may have gaps between its marks, so its centre is a mean and needn't be a level. Weight in a distant band can pull a mark far out, and the centre too.", "Densities of states are of both spins, and are converged to about 5%, except beside narrow peaks and in dips. Those at the Fermi level are averaged over about 0.1 eV, so beside a steep edge they take in its tail.", "The rest of the states lies in shells that aren't named, such as most elements' outer s, or in no orbital, as between the atoms. Most metals' empty p shells aren't projected on, so their neighbours' counts and shares take in part of that weight.", "The empty d shell of Ca is projected on for the shares, and not for the counts.", "The d shell of Ca is wide enough to take in part of the neighbours' states, so its weight at the Fermi level can be too high.", "These states are calculated without spin–orbit coupling, which would split Ir 5d."], "caution": "The crystal's structure or ground state is in some doubt; see the notes after the results.", "values": {"filled_shells": {"Ir 5d": {"electrons_per_atom": 8.3, "centre_eV": -2.43, "lower_mark_eV": -4.4, "upper_mark_eV": -0.5}, "Al 3p": {"electrons_per_atom": 2.4, "centre_eV": -3.39, "lower_mark_eV": -5.8, "upper_mark_eV": -0.8}}, "states_at_the_fermi_level_per_eV_per_atom": 0.62, "mean_states_per_eV_per_atom_in_ranges_from_the_fermi_level": {"−1.5 to 0 eV": 0.9, "−0.3 to 0 eV": 0.83, "0 to 0.3 eV": 0.57, "0 to 1.5 eV": 0.46}, "shares_at_the_fermi_level_percent": {"Ir 5d": 72, "Ca 3d": 9, "Al 3p": 8, "the rest": 11}, "states_at_the_fermi_level_per_eV_per_atom_of_its_element": {"Ca 3d": 0.17, "Ir 5d": 0.89, "Al 3p": 0.3}}, "structure": {"cell": {"a": 5.507, "c": 12.188}, "sites": [["Ca", "6c", 0, 0, 0.3754], ["Ir", "9d", 0.5, 0, 0.5], ["Al", "3a", 0, 0, 0]], "relaxed_in": "r²SCAN", "starting_structure": "a calculated one from the Alexandria database"}, "ground_state": {"method": "r²SCAN", "program": "our DFT code", "energy_above_hull_meV_per_atom": 30, "magnetic_order": "none"}, "notes_on_the_results": {"notes": ["Within 1.5 eV of the Fermi level the density of states, per eV and atom and averaged over about 0.1 eV, is highest (1.18) at −0.40 eV. Within 1.5 eV of the Fermi level it is lowest (0.34) at +1.45 eV.", "The remaining notes are on the crystal's structure and ground state.", "Spin–orbit coupling takes the ground state's density of states at the Fermi level from 0.62 to 0.83 per eV per atom. So large a change may come from a sharp peak, and is then unreliable."]}, "run_times": {"this_property": ["Our DFT code, r²SCAN single point with density of states, 2 runs (6 atoms, 8×8×8 k-mesh, 15×15×15 k-mesh for the density of states): 11 to 12 s each on 16 vCPUs (AMD EPYC).", "Of these, the runs added for the analysis of the shells (methods run: r²SCAN) used 3.2 vCPU-minutes.", "Of these, the runs added for the analysis of the Fermi level (methods run: r²SCAN) used 2.9 vCPU-minutes.", "A calculation may also rest on runs that weren't added for it."]}}